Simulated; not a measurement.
{"fragment": "CH3C(CH2)NC(CH3)NCCH3", "formula": "C7H11N2", "face": "δ-Ni₂Si(100)", "about": "Part of a network of reactions for the thermal atomic layer deposition of Ni2Si on itself. The slab was cut from the crystal at rev-vdW-DF2's lattice (a = 5.016, b = 3.715, c = 7.040 Å), and is 6.9 Å thick, with its lowest 44% of atoms held and Ni outermost. In rev-vdW-DF2 it had the lowest surface energy, by only 1 to 3%, of 57 endings of 9 low-index faces that aren't polar, each in its smallest cell, at chemical potentials midway between those of the film's equilibria with its two neighbouring solids. In rev-vdW-DF2's tests of this slab with Cl, CO and an adatom, a finer k-mesh than the energies' moved an energy of adsorption by up to 0.007 eV (0.5%), a wider cell (where the site was the same) by 0.009 eV (0.7%), and more held layers by 0.07 eV (5.0%), where the percentages are of those energies' mean size. The film is taken to be this form of the crystal, though it may grow in another, or be amorphous.", "method": "Plane-wave PAW DFT. rev-vdW-DF2 made the structures and vibrations, from starts that learned potentials proposed, and r²SCAN+rVV10, optB88-vdW and RPBE are single points on those structures. optB88-vdW is close kin to rev-vdW-DF2, so their agreement shows little, and RPBE has no dispersion, so it binds large fragments too weakly. A star marks what is adsorbed. Each fragment is alone in its cell on a clean face, where a film that grows is crowded and rough. Energies are electronic, with no zero-point energy unless they say so. The slab is Ni48Si24, with its lowest 32 atoms held, in a cell of 1.05 nm² by 25 Å, with a dipole correction. Its k-mesh is 2×2 shifted for structures and 3×3 for energies, which are extrapolated from a Gaussian smearing of 0.2 eV. Each energy had a search for lower electronic states. rev-vdW-DF2's also tested for a magnet, and the other methods have spin only where it found one. Free molecules and solids were relaxed in rev-vdW-DF2 too, in cells and meshes of their own, and each method has one cutoff for them and the slab. Atoms count as bonded within 1.22 times the sum of their covalent radii plus 0.1 Å, and hollows of different stacking aren't told apart. Wavenumbers are with the slab held still, so by the reduced mass the stretch of a bond to one of its atoms is too low, by up to about half where that atom is much the lighter.", "search": "The learned potential PET-MAD relaxed 112 starts, which were made by docking it at random sites. It then tried 96 changes to the lowest. Another learned potential relaxed 144 more starts. DFT relaxed 5 of the proposed structures.", "known_errors": ["Against 9 binding energies of H, O and small molecules on Ru, Rh and Ir, derived from measurements, the mean absolute error was 0.33 eV (29% of the mean size) in rev-vdW-DF2, 0.49 (43%) in r²SCAN+rVV10, 0.33 (29%) in optB88-vdW and 0.29 (25%) in RPBE. In rev-vdW-DF2, all of them were too strong. RPBE's error is mostly that of NH₃ and two alkanes, which it binds too weakly or not at all. In rev-vdW-DF2, 7 differences between them of over 0.2 eV (0.61 on average) were 25% off, and 100% had the right sign. So rev-vdW-DF2 missed our pass mark (0.2 eV and 25%, with differences under 50% off and 85% right in sign). Trends between faces are barely tested. No measured case had a halogen, a precursor or a large ligand, or was on Mo or a compound.", "A random 75 early fragments were searched again, about three times as hard and from another seed. In rev-vdW-DF2 that found a state over 0.1 eV lower (3% of a mean formation energy) in 6 of them, by at most 0.8 eV. The larger ones among them had had about 50 to 65 starts on PET-MAD, where later ones have 112."], "first_starts_that_became_something_else_on_PET-MAD": {"cyclo[C(CH2)(CH3)C(CH3)NC(CH3)N]*": 2, "cyclo[C(CH3)CH2C(CH3)NC(CH3)N]*": 1, "CH3C(CH2)NCCH3* + CH3CN*": 1}, "formation_energy_eV": {"reaction": "7 CH4(g) + 2 NH3(g) → CH3C(CH2)NC(CH3)NCCH3* + 11.5 H2(g)", "rev-vdW-DF2": 6.48, "r²SCAN+rVV10": 7.22, "optB88-vdW": 6.44, "RPBE": 9.45, "range": "3.01 eV, 41% of their mean size (0.78 eV without RPBE)", "signs": "agree"}, "in_rev-vdW-DF2": {"bonded": "C to 1 Ni (×3); N to 1 Ni; N to 1 Si", "bonds_to_the_slab_Å": {"C1–Ni(s)": [2.05], "C4–Ni(s)": [2.13], "N9–Ni(s)": [1.91], "N15–Si(s)": [1.9], "C16–Ni(s)": [1.84]}, "own_bonds_Å": {"C1–C4": 1.4, "C4–C5": 1.51, "C4–N9": 1.44, "N9–C10": 1.31, "C10–C11": 1.5, "C10–N15": 1.38, "N15–C16": 1.35, "C16–C17": 1.5}, "bader_charge_e": -0.77, "bader_charges_e": {"C1": -0.12, "C4": 0.24, "C5": 0.02, "N9": -1.11, "C10": 0.98, "C11": 0.03, "N15": -1.42, "C16": 0.34, "C17": 0.01}, "work_function_eV": {"clean": 4.95, "with_it": 3.39}, "d_band_centre_of_the_bonded_atoms_when_clean_eV": -1.43, "largest_move_of_a_slab_atom_Å": 0.29, "poses_and_their_eV_above_it_on_the_structures_mesh": [["C to 1 Ni (×3); N to 1 Ni; N to 1 Si", 0.0], ["C to 1 Ni (×3); N to 1 Ni; N to 1 Si", 0.06], ["C to 1 Ni; N to 1 Ni (×2); C to 1 Ni and 1 Si", 0.12], ["C to 1 Ni (×3); N to 1 Ni", 0.26], ["C to 1 Ni (×3); N to 1 Ni (×2)", 0.33]], "structure_Å": "C1 0.00 0.00 2.04; H2 -0.52 0.96 1.98; H3 -0.49 -0.78 2.62; C4 1.39 -0.07 1.87; C5 2.22 -1.16 2.52; H6 3.14 -1.36 1.93; H7 2.53 -0.86 3.54; H8 1.64 -2.08 2.59; N9 2.12 1.05 1.36; C10 2.85 1.88 2.07; C11 2.81 1.91 3.57; H12 3.71 1.46 4.01; H13 1.93 1.36 3.93; H14 2.74 2.94 3.93; N15 3.61 2.76 1.32; C16 4.55 3.68 1.59; C17 5.04 3.99 2.97; H18 5.93 4.64 2.90; H19 4.27 4.54 3.54; H20 5.31 3.09 3.53; Ni(s) 0.32 -0.69 0.13; Ni(s) 2.03 1.07 -0.55; Si(s) 3.60 2.76 -0.58; Ni(s) 5.20 4.44 0.04"}, "run_times": ["a search for a fragment's poses with the learned potential PET-MAD (92 atoms): 1,110 s on 16 vCPUs (Intel Xeon).", "relaxations with a learned potential, and not DFT (92 atoms): 16 s on one shared H100.", "rev-vdW-DF2 relaxation of a slab, 6 runs (72 to 92 atoms): 23 to 294 s each on 16 vCPUs (AMD EPYC, Intel Xeon).", "rev-vdW-DF2 single point on a slab, with a search for lower electronic states, 3 runs (72 to 92 atoms): 17 to 791 s each on 16 vCPUs (AMD EPYC, Intel Xeon).", "r²SCAN+rVV10 single point on a slab, with a search for lower electronic states, 2 runs (72 to 92 atoms): 100 to 440 s each on 16 vCPUs (AMD EPYC, Intel Xeon).", "optB88-vdW single point on a slab, with a search for lower electronic states, 2 runs (72 to 92 atoms): 37 to 65 s each on 16 vCPUs (AMD EPYC).", "RPBE single point on a slab, with a search for lower electronic states, 2 runs (72 to 92 atoms): 30 to 57 s each on 16 vCPUs (AMD EPYC, Intel Xeon).", "rev-vdW-DF2 force constants of an adsorbate by finite differences in the DFT code, 4 runs (92 atoms): 442 to 969 s each on 16 vCPUs (AMD EPYC, Intel Xeon)."]}